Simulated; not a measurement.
{"material": "amorphous Sn₀.₆Ta₀.₄O₂.₂ on 4H-SiC", "family": "amorphous insulators on GaN and silicon carbide", "design": {"channel": "4H-SiC", "host": "Sn", "guest": "Ta", "share": 0.4, "nitrogen": 0}, "what": "one cell of amorphous Sn₀.₆Ta₀.₄O₂.₂", "formula": "Sn21Ta14O77", "method": "Quenched from the melt with the learned potential PET-MAD, which also gave the vibrations, and relaxed with its cell in r²SCAN (our DFT code). The gap with vibrations is from one snapshot, so its difference from the gap at rest is noisy. A gap is at Γ. It passes over one filled level for every 20 anions, and up to as many empty ones that are spread over fewer than ten atoms. The optical permittivity is from r²SCAN in VASP.", "check_against_measurements": {"summary": "Barriers for holes were compared with 18 photoemission values from three groups, mostly of simple oxides on GaN. A change of insulator within one group's values was 0.63 eV off, against 1.03 eV for predicting no change, but among the metal oxides alone it was hardly better than predicting no change. Barriers for electrons failed the same check (1.6 eV off, no better than no change), and oxynitrides, the interface's own dipole and the other properties are unchecked.", "properties": {"barrier for holes": {"bar": "missed, with an error in a change of 0.63 eV, where 0.5 was allowed and predicting no change gives 1.03", "least_change_taken_as_resolved": "0.65 eV"}}, "failed": {"barrier for electrons": "an error in a change of 1.63 eV, against a bar of 0.50 and 1.60 for predicting no change"}}, "known_limit": "Against 12 measured cases on GaN and SiC, ten of this method's conduction edges were within about 0.8 eV, as often high as low. MgO's was about 3 eV too low, and that of an oxide of Al and Ti 1.5 eV too high. So a change in the barrier for electrons between insulators was no better than predicting none.", "caveats": ["By our own rule, a cell is partly crystallised if its cations' strongest Bragg peak is over half a perfect crystal's. Glassy ones have 0.15 to 0.4 of it, and some lie between.", "The hybrid's gaps of these glasses can miss those of real films by about 2 eV either way. Silica's is 9.9 eV against a measured 8.9 (Afanas'ev and Stesmans, 2000), and MgO's barriers on GaN are 2.3 eV for holes and 0.1 for electrons, against a measured 1.2 and 2.8 (Supardan and colleagues, 2019)."], "quench_ps": 14.7, "partly_crystallised": false, "density_g_cm3": 6.319, "optical_permittivity_zz": 3.828, "gap_ev": {"r2scan": 2.833, "hse06": 3.898, "dielectric_dependent_pbe0": 4.755, "dielectric_dependent_pbe0_with_vibrations": 4.432}, "cations": {"Sn": {"anions_around": 5.524, "median_bond_angstrom": 2.052}, "Ta": {"anions_around": 5.857, "median_bond_angstrom": 1.962}}, "largest_force_left_ev_angstrom": 0.045, "structure_from_learned_potential": {"lattice_angstrom": [[11.855, 0.0, 0.0], [0.0, 11.855, 0.0], [0.0, 0.0, 11.855]], "sites_fractional": [["O", 0.0716, 0.336, 0.001], ["Sn", 0.0509, 0.9335, 0.1032], ["Sn", 0.7464, 0.4269, 0.8086], ["Sn", 0.6774, 0.1365, 0.9039], ["Ta", 0.1527, 0.9505, 0.4005], ["O", 0.3672, 0.1134, 0.2028], ["O", 0.1522, 0.1179, 0.0872], ["O", 0.5317, 0.3836, 0.4934], ["Ta", 0.7501, 0.3907, 0.1052], ["O", 0.1091, 0.9525, 0.5535], ["O", 0.5486, 0.0221, 0.8068], ["O", 0.6949, 0.3567, 0.2809], ["Sn", 0.4411, 0.8271, 0.4512], ["O", 0.4337, 0.5468, 0.6736], ["O", 0.5377, 0.224, 0.8962], ["O", 0.8796, 0.094, 0.5558], ["O", 0.4394, 0.7847, 0.2776], ["O", 0.5316, 0.1568, 0.4722], ["O", 0.4433, 0.2241, 0.6732], ["Sn", 0.795, 0.1207, 0.1601], ["Ta", 0.7671, 0.5148, 0.3471], ["Ta", 0.0328, 0.4478, 0.6944], ["Sn", 0.5604, 0.923, 0.2532], ["Sn", 0.5218, 0.4263, 0.253], ["O", 0.6902, 0.834, 0.6363], ["O", 0.2684, 0.699, 0.8287], ["O", 0.6602, 0.8264, 0.8902], ["O", 0.6114, 0.8563, 0.4011], ["O", 0.8858, 0.4793, 0.7397], ["Sn", 0.9469, 0.9449, 0.848], ["O", 0.1781, 0.9165, 0.2229], ["Ta", 0.1606, 0.1588, 0.7262], ["O", 0.46, 0.6279, 0.9937], ["O", 0.721, 0.5765, 0.5276], ["O", 0.153, 0.3231, 0.239], ["O", 0.8228, 0.5074, 0.1998], ["Ta", 0.3026, 0.6231, 0.9639], ["O", 0.8384, 0.8477, 0.4666], ["O", 0.9348, 0.8616, 0.7068], ["O", 0.0475, 0.7506, 0.4195], ["Ta", 0.3042, 0.1595, 0.0704], ["O", 0.0319, 0.236, 0.4032], ["Sn", 0.9422, 0.9382, 0.5606], ["Ta", 0.7349, 0.8524, 0.0532], ["O", 0.7303, 0.0249, 0.0276], ["O", 0.1528, 0.4009, 0.5852], ["O", 0.9951, 0.9599, 0.36], ["O", 0.5991, 0.4418, 0.1036], ["Ta", 0.1917, 0.3784, 0.9053], ["Sn", 0.6463, 0.2067, 0.3527], ["O", 0.926, 0.2965, 0.6161], ["O", 0.4925, 0.7407, 0.8019], ["O", 0.8792, 0.8641, 0.981], ["O", 0.316, 0.4794, 0.8874], ["O", 0.2649, 0.243, 0.8361], ["Sn", 0.5729, 0.8746, 0.7404], ["O", 0.314, 0.2905, 0.4202], ["O", 0.7002, 0.6919, 0.046], ["O", 0.6792, 0.1701, 0.6856], ["O", 0.3678, 0.0682, 0.9636], ["O", 0.4444, 0.9846, 0.3656], ["O", 0.2, 0.6422, 0.2931], ["O", 0.111, 0.5044, 0.8167], ["O", 0.5753, 0.8788, 0.0979], ["O", 0.8179, 0.1651, 0.3318], ["O", 0.6355, 0.3999, 0.6823], ["O", 0.7054, 0.2331, 0.0636], ["Sn", 0.8529, 0.1684, 0.71], ["Ta", 0.1651, 0.3149, 0.455], ["Sn", 0.2138, 0.4823, 0.2208], ["O", 0.0141, 0.0891, 0.7558], ["O", 0.3749, 0.494, 0.2495], ["O", 0.8846, 0.2824, 0.1537], ["O", 0.997, 0.7914, 0.1728], ["O", 0.0873, 0.3064, 0.7757], ["O", 0.8105, 0.6723, 0.3541], ["Sn", 0.3888, 0.1491, 0.3666], ["Ta", 0.8833, 0.2555, 0.4601], ["Sn", 0.9113, 0.8094, 0.3136], ["O", 0.6107, 0.5443, 0.3339], ["O", 0.721, 0.2607, 0.4966], ["O", 0.1451, 0.4745, 0.3896], ["O", 0.8718, 0.4098, 0.4173], ["O", 0.2701, 0.8362, 0.407], ["O", 0.5286, 0.686, 0.5079], ["O", 0.7939, 0.2635, 0.8418], ["O", 0.1991, 0.5259, 0.0572], ["O", 0.4214, 0.8472, 0.6225], ["O", 0.033, 0.5725, 0.5785], ["O", 0.1668, 0.1942, 0.578], ["Sn", 0.5616, 0.5258, 0.5716], ["Sn", 0.701, 0.7446, 0.4946], ["Sn", 0.4158, 0.136, 0.815], ["Ta", 0.5964, 0.6754, 0.9248], ["O", 0.2505, 0.6698, 0.5597], ["O", 0.6461, 0.0724, 0.2452], ["O", 0.6562, 0.5696, 0.8316], ["O", 0.7819, 0.8728, 0.2063], ["O", 0.8069, 0.0439, 0.82], ["O", 0.9565, 0.0749, 0.1382], ["Sn", 0.0443, 0.2425, 0.1353], ["Sn", 0.2779, 0.7768, 0.2301], ["O", 0.2799, 0.0577, 0.74], ["O", 0.7917, 0.4478, 0.9691], ["Sn", 0.3628, 0.6943, 0.6902], ["O", 0.2946, 0.3115, 0.0376], ["Ta", 0.1321, 0.626, 0.4679], ["Ta", 0.5767, 0.2599, 0.6027], ["O", 0.4993, 0.2618, 0.2816], ["O", 0.2737, 0.7435, 0.0694], ["O", 0.2294, 0.0836, 0.3923], ["O", 0.0854, 0.9472, 0.9424]]}, "structure_after_r2scan": {"lattice_angstrom": [[11.953, -0.006, -0.238], [-0.006, 11.744, 0.398], [-0.238, 0.398, 11.732]], "sites_fractional": [["O", 0.0911, 0.3245, 0.995], ["Sn", 0.0475, 0.9595, 0.13], ["Sn", 0.7578, 0.4201, 0.8169], ["Sn", 0.6717, 0.1155, 0.8644], ["Ta", 0.1609, 0.9586, 0.3944], ["O", 0.4052, 0.0902, 0.2045], ["O", 0.1522, 0.1113, 0.1186], ["O", 0.532, 0.3999, 0.4972], ["Ta", 0.7882, 0.4051, 0.1172], ["O", 0.0954, 0.9527, 0.5366], ["O", 0.5449, 0.0031, 0.794], ["O", 0.6877, 0.3865, 0.2678], ["Sn", 0.4385, 0.8331, 0.4683], ["O", 0.4279, 0.5301, 0.6734], ["O", 0.5352, 0.1969, 0.8977], ["O", 0.8719, 0.0959, 0.5532], ["O", 0.4365, 0.8021, 0.2926], ["O", 0.5327, 0.1759, 0.4552], ["O", 0.4539, 0.2096, 0.6645], ["Sn", 0.7807, 0.0969, 0.1637], ["Ta", 0.7486, 0.5369, 0.3442], ["Ta", 0.0289, 0.4316, 0.6788], ["Sn", 0.5316, 0.9506, 0.2635], ["Sn", 0.5229, 0.4568, 0.199], ["O", 0.6907, 0.8246, 0.6464], ["O", 0.2682, 0.6859, 0.847], ["O", 0.6404, 0.81, 0.9097], ["O", 0.6066, 0.8768, 0.4106], ["O", 0.893, 0.4681, 0.739], ["Sn", 0.9406, 0.9267, 0.8622], ["O", 0.198, 0.92, 0.2225], ["Ta", 0.1574, 0.1417, 0.7192], ["O", 0.4585, 0.6197, 0.0111], ["O", 0.7169, 0.5838, 0.519], ["O", 0.1713, 0.3167, 0.2442], ["O", 0.8189, 0.5425, 0.2062], ["Ta", 0.297, 0.6136, 0.9939], ["O", 0.8529, 0.8581, 0.4724], ["O", 0.9467, 0.8409, 0.7251], ["O", 0.0505, 0.7449, 0.4099], ["Ta", 0.3058, 0.1213, 0.0769], ["O", 0.0221, 0.2386, 0.3925], ["Sn", 0.9406, 0.9427, 0.5872], ["Ta", 0.7176, 0.8519, 0.0585], ["O", 0.7196, 0.0331, 0.0139], ["O", 0.1459, 0.3855, 0.5728], ["O", 0.0155, 0.971, 0.3161], ["O", 0.6229, 0.4809, 0.0646], ["Ta", 0.2008, 0.3549, 0.89], ["Sn", 0.641, 0.2311, 0.3313], ["O", 0.9249, 0.2969, 0.6079], ["O", 0.5006, 0.7021, 0.8091], ["O", 0.8543, 0.8487, 0.9819], ["O", 0.3069, 0.4662, 0.9236], ["O", 0.2742, 0.2343, 0.8112], ["Sn", 0.5678, 0.8471, 0.7472], ["O", 0.3173, 0.2982, 0.4238], ["O", 0.6939, 0.6932, 0.08], ["O", 0.6827, 0.1675, 0.686], ["O", 0.3511, 0.0411, 0.9605], ["O", 0.433, 0.9964, 0.3981], ["O", 0.2285, 0.6345, 0.3155], ["O", 0.1298, 0.4809, 0.7908], ["O", 0.5769, 0.8917, 0.1223], ["O", 0.8111, 0.1804, 0.3198], ["O", 0.6438, 0.3963, 0.6865], ["O", 0.7334, 0.2537, 0.1029], ["Sn", 0.858, 0.1682, 0.707], ["Ta", 0.1629, 0.3037, 0.4437], ["Sn", 0.208, 0.486, 0.2269], ["O", 0.0124, 0.0657, 0.7394], ["O", 0.3643, 0.5047, 0.174], ["O", 0.9307, 0.3521, 0.1763], ["O", 0.9955, 0.8023, 0.1746], ["O", 0.0811, 0.2798, 0.7711], ["O", 0.7911, 0.7012, 0.3496], ["Sn", 0.3882, 0.1653, 0.3601], ["Ta", 0.8764, 0.2633, 0.4467], ["Sn", 0.9126, 0.8205, 0.3144], ["O", 0.5944, 0.5651, 0.3059], ["O", 0.7166, 0.2634, 0.4874], ["O", 0.1306, 0.4702, 0.3803], ["O", 0.8574, 0.4203, 0.4105], ["O", 0.2678, 0.8369, 0.4229], ["O", 0.5315, 0.6917, 0.5136], ["O", 0.7986, 0.2496, 0.8448], ["O", 0.1669, 0.5541, 0.0743], ["O", 0.4166, 0.8318, 0.64], ["O", 0.0223, 0.5599, 0.5639], ["O", 0.1632, 0.1775, 0.568], ["Sn", 0.5645, 0.532, 0.586], ["Sn", 0.7041, 0.7596, 0.4944], ["Sn", 0.4128, 0.1186, 0.8108], ["Ta", 0.6011, 0.64, 0.9535], ["O", 0.2394, 0.6561, 0.5778], ["O", 0.6324, 0.0865, 0.2485], ["O", 0.6689, 0.5598, 0.8432], ["O", 0.797, 0.9183, 0.2027], ["O", 0.8098, 0.0277, 0.8049], ["O", 0.9444, 0.1073, 0.1255], ["Sn", 0.0495, 0.2484, 0.1427], ["Sn", 0.2823, 0.7756, 0.2368], ["O", 0.2779, 0.0408, 0.7376], ["O", 0.826, 0.4439, 0.9702], ["Sn", 0.3566, 0.6715, 0.7098], ["O", 0.3051, 0.2678, 0.0266], ["Ta", 0.1332, 0.6195, 0.4677], ["Ta", 0.5776, 0.2643, 0.5908], ["O", 0.4898, 0.2931, 0.2599], ["O", 0.2892, 0.7489, 0.0773], ["O", 0.2253, 0.1022, 0.3748], ["O", 0.067, 0.9639, 0.9632]]}, "run_times": ["r²SCAN and HSE06 on the channel's crystal in our DFT code (8 atoms): 8 s on 16 vCPUs (Intel Xeon).", "melt, quench and vibrations of the glass with PET-MAD, 6 runs (112 atoms): 1,865 to 2,452 s each on 4 vCPUs (AMD EPYC).", "r²SCAN relaxation of the glass in our DFT code, 6 runs (112 atoms): 153 to 952 s each on 16 vCPUs (AMD EPYC, Intel Xeon).", "levels of the glass in our DFT code, once with HSE06 and twice with dielectric-dependent PBE0, 6 runs (112 atoms): 381 to 1,181 s each on 16 vCPUs (AMD EPYC, Intel Xeon).", "melt and quench of the insulator on the channel with PET-MAD, 10 runs (276 atoms): 595 to 3,825 s each on 16 vCPUs (AMD EPYC, Intel Xeon).", "r²SCAN relaxation of the stack in our DFT code, 10 runs (372 atoms): 335 to 848 s each on 16 vCPUs (Intel Xeon)."]}